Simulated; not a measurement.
{"formula": "CrFeAs2", "space_group": "Pnnm", "property": "plasma frequency and Fermi velocity", "method": {"name": "r²SCAN", "program": "The DFT code and BoltzTraP2 26.3.1", "known_error": "In our tests on 28 metals, its plasma frequencies missed the measured ones by 13% in the median and were mostly too high, most of all in the magnets Fe and FeSn, at 1.7 and 2.6 times the measured."}, "notes": ["BoltzTraP2 interpolated the bands from 1800 irreducible k-points. The sums over the Fermi surface are at 300 K, without spin–orbit coupling. The plasma frequency is Drude's, unscreened. All electrons are taken to have one mean free path λ, which isn't calculated. Correlations that make electrons heavier are left out.", "These are the figures of the magnetic order that is given, and can change much with that order.", "The remaining notes are on the crystal's structure and ground state.", "The crystal's relaxation began in space group Pmn2_1 with 8 atoms in the primitive cell, and ended within 0.03 Å of the higher symmetry of space group Pnnm.", "r²SCAN puts the magnetic metals Cr, Fe and Co too low in energy beside many of their compounds, so one that has been made can seem unstable, most of all where that element is among its competing phases.", "r²SCAN can give a metal moments that are too large, or that the real one lacks, and can choose the wrong order."], "caution": "The crystal's structure or ground state is in some doubt; see the notes after the results.", "values": {"plasma_frequency_eV": 2.97, "rms_fermi_velocity_1e5_m_per_s": 3.33, "resistivity_times_mean_free_path_1e-16_ohm_m2": 22.5, "lowest_plasma_frequency_eV": 2.5, "highest_plasma_frequency_eV": 3.19, "resistivity_times_mean_free_path_along_best_axis_1e-16_ohm_m2": 20.1, "resistivity_times_mean_free_path_along_worst_axis_1e-16_ohm_m2": 28.9, "spin_polarisation_of_current_percent": 43}, "structure": {"cell": {"a": 5.525, "b": 6.292, "c": 3.696}, "sites": [["Cr", "2a", 0, 0, 0], ["Fe", "2d", 0, 0.5, 0.5], ["As", "4g", 0.2438, 0.3379, 0]], "relaxed_in": "r²SCAN", "starting_structure": "a calculated one from the Materials Project"}, "ground_state": {"method": "r²SCAN", "program": "dft", "energy_above_hull_meV_per_atom": 45, "magnetic_order": "ferromagnetic", "kind_of_order_is_decided_in_this_method": false}, "notes_on_the_results": {"notes": ["The plasma frequency is 3.19 eV along a, 3.18 along c and 2.50 along b, with a root mean square of 2.97.", "The resistivity times λ is 20.1 × 10⁻¹⁶ Ω m² along a, 20.4 along c and 28.9 along b, with a harmonic mean of 22.5.", "The mean plasma frequency is 2.51 eV for the majority spin and 1.59 eV for the minority spin, which add in squares. In these sums the two spins have 0.11 and 0.38 states per eV and atom, with root-mean-square velocities of 5.96 and 2.03 × 10⁵ m/s. With one relaxation time, the current's spin polarisation is 43%, in favour of the majority spin.", "The remaining notes are on the crystal's structure and ground state.", "The magnetic order is undecided, since the lowest states are too close to rank with confidence."]}, "run_times": {"this_property": ["r²SCAN single point with band energies, 9 runs (8 atoms, 672 k-points, spin-polarised): from 12 s (bands at 270 k-points) to 27 s (bands at 600 k-points) on 16 vCPUs (AMD EPYC), summing to 3.2 min.", "BoltzTraP2, band interpolation and Boltzmann transport, 4 runs (8 atoms): from 5 s (13 bands, 105 irreducible k-points) to 24 s (13 bands, 1,800 irreducible k-points) on 4 vCPUs (AMD EPYC), summing to 46 s.", "Together these used 55 vCPU-minutes."]}}